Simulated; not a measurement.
{"formula": "Tl2ZnPdF6", "space_group": "P4/mmm", "property": "magnetic ground state among collinear orders", "method": {"name": "r²SCAN", "program": "dft", "known_error": "On insulators without a U in our tests, it told rightly whether a magnet has a net moment or is an antiferromagnet in 124 of 135, missed measured ordered moments by 0.4 μB on average, and gave an order to 9 of 22 that really have none. Its competing phases and elements may have used any of our builds. Put on one zero, their energies agreed within 0.13 meV per atom in nine of ten, but about one magnetic run in fifty ended in another state."}, "notes": ["The moments are spins alone, and a site's is that within a sphere whose radius is about 0.4 of its atom's shortest bond.", "A label such as F3 counts that element's sites, in the structure's order.", "The values with spin–orbit coupling rest on a further run, with no atom moved and the spins started along c. All the others leave it out."], "caution": "Some of these results are doubtful; see the notes after them.", "values": {"magnetic_order": "antiferromagnetic", "kind_of_order_is_decided_in_this_method": true, "net_moment_μB_per_formula_unit": 0.0, "site_moments_μB": {"Pd": [1.26, -1.26], "F3": [0.05, -0.05]}, "with_spin_orbit": {"sizes_of_spin_moments_μB": {"Pd": 1.25}}, "without_it_on_the_same_k_points": {"sizes_of_spin_moments_μB": {"Pd": 1.26}}, "list_of_orders": [{"order": "the ground state's order (spins opposed in all of the Pd–Pd pairs at 4.25 Å and none at 8.37 Å)", "energy_meV_per_magnetic_atom": -281}, {"order": "spins opposed in all of the Pd–Pd pairs at 4.25 Å and all at 8.37 Å", "energy_meV_per_magnetic_atom": -280}, {"order": "spins opposed in half of the Pd–Pd pairs at 4.25 Å and none at 8.37 Å", "energy_meV_per_magnetic_atom": -146}, {"order": "spins opposed in half of the Pd–Pd pairs at 4.25 Å and all at 8.37 Å", "energy_meV_per_magnetic_atom": -146}, {"order": "parallel spins", "energy_meV_per_magnetic_atom": 0}]}, "structure": {"cell": {"a": 4.236, "c": 8.36}, "sites": [["Tl", "2g", 0, 0, 0.2445], ["Zn", "1c", 0.5, 0.5, 0], ["Pd", "1d", 0.5, 0.5, 0.5], ["F", "2e", 0, 0.5, 0.5], ["F", "2f", 0, 0.5, 0], ["F", "2h", 0.5, 0.5, 0.2362]], "relaxed_in": "r²SCAN", "starting_structure": "a calculated one, made by putting other elements into a structure from the Materials Project or the Crystallography Open Database and relaxing it with the learned potential PET-OMat"}, "ground_state": {"method": "r²SCAN", "program": "dft", "energy_above_hull_meV_per_atom": 8}, "notes_on_the_results": {"notes": ["By their coarse meshes of k-points, the list's energies can be several meV off.", "Spins are opposed in all of the Pd–Pd pairs at 4.24 Å and in none at 5.99 Å. The spins form alternating (110) layers, 3.0 Å apart. The pairs that F bridges at over 140° are Pd–F–Pd at 4.24 Å (180°), all opposed.", "This is the lowest state found from seven collinear starts. The list's distances and energies, per Pd, are from rougher runs with fewer k-points, on the structure relaxed from parallel spins. With the two compared states relaxed and with the full k-points, this state lies 283 meV per Pd below parallel spins. The list leaves out further states, from 0.0 up. In the list, the state at 0 is a metal.", "Without a U, the gap in r²SCAN of a compound with moments on an open d shell can be several times too narrow."]}}